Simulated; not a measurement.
{"material": "amorphous In₁₄Se₈₆", "family": "infrared chalcogenide glasses", "design": {"base": "Se", "second": "In", "second_percent": 14, "third": null, "third_percent": 0, "fourth": null, "fourth_percent": 0}, "nominal_atomic_percent": {"In": 14.0, "Se": 86.0}, "method": "One cell of this glass, which learned potentials quenched from the melt and DFT then relaxed. One cell's values scatter about the glass's. The melts were cooled under a load, which was chosen to bring six trial glasses near their measured densities. So fast a quench leaves more disorder than a real glass has, and the composition may really crystallise or unmix. VASP then calculated the cells in r²SCAN+rVV10 at one k-point, without spin. A cell counts as relaxed if no force is over 0.15 eV/Å. A learned potential proposes how the ions follow a strain or a field, and directions in which it slides are pinned. That can leave one cell's modulus a fifth too high. The moduli are Voigt's averages, an upper bound. Neighbours are counted within 0.4 Å of the sum of their covalent radii but not across four-membered rings, and their means are over the atoms. The mean bond length averages each kind of bond's median. The formation energy is from the elements' crystals and molecules, whose runs had their own cutoff and k-meshes, with no correction. The electrons' responses are plain r²SCAN's. The spectrum is of independent electrons on a finer mesh, with the empty bands raised by HSE06's shift. Tauc's line is fitted where α is 100,000 to 400,000 per cm. The index is at 1550 nm, from that spectrum alone. The index leaves out the defects' absorption, below the Tauc gap or under 0.25 eV in r²SCAN. A nearly gapless cell's index can be a fifth from the others'.", "check_against_measurements": {"summary": "Against measurements on chalcogenide films and glasses, this method's mean error, and its root-mean-square error in a change, were: density 3% low and 4% (32 cases, and 1 with no value); Young's modulus 14% low and 20% (32 cases); index 7% high and 11% (18 cases); dielectric constant κ 4% high and 24% (8 cases, and 2 with no value); Tauc gap 22% low and 29% (27 cases). Over amorphous materials of all sorts, they were 1% high and 2% for 50 bond lengths, and 1% high and 13% for 53 coordination numbers. Between like materials the Tauc gap did no better than predicting no change. There were too few cases to judge dielectric constant κ. No formation energy or thermal conductivity was compared.", "properties": {"density": {"bar": "met", "least_change_taken_as_resolved": "10%"}, "Young's modulus": {"bar": "missed, with an error in a change of 20%, against a bar of 13% and 44% for predicting no change", "least_change_taken_as_resolved": "22%"}, "refractive index": {"bar": "missed, with an error in a change of 11%, against a bar of 3.5% and 22% for predicting no change", "least_change_taken_as_resolved": "13%"}, "mean bond length": {"bar": "missed, with an error in a change of 2.7% among films, against a bar of 2% and 22% for predicting no change", "least_change_taken_as_resolved": "4%"}, "mean coordination number": {"bar": "missed, with an error in a change of 13% (15% among films), against a bar of 10% and 69% for predicting no change", "least_change_taken_as_resolved": "17%"}}, "failed": {"Tauc gap, between like materials": "an error in a change of 29%, against a bar of 9% and 24% for predicting no change"}}, "atoms_in_the_cell": {"In": 14, "Se": 86}, "density_g_per_cm3": 4.704, "youngs_modulus_gpa": 19.309, "mean_coordination": 2.56, "mean_bond_length_angstrom": 2.533, "formation_energy_ev_per_atom": -0.124, "bulk_modulus_gpa": 15.351, "shear_modulus_gpa": 7.482, "failures": [], "structure_from_the_learned_potential": {"cubic_cell_side_angstrom": 14.281, "positions_angstrom": {"In": [[11.08, 11.254, 8.923], [11.291, 7.436, 3.152], [13.104, 9.748, 5.778], [6.688, 7.803, 13.003], [10.132, 5.153, 14.181], [10.011, 7.019, 10.557], [11.577, 11.595, 2.288], [0.704, 8.751, 2.801], [9.194, 9.286, 6.47], [4.924, 9.54, 2.441], [2.342, 10.769, 5.213], [8.061, 6.302, 2.105], [0.56, 11.563, 8.666], [13.114, 13.336, 11.602]], "Se": [[8.741, 11.727, 7.203], [4.468, 1.106, 14.216], [2.772, 1.489, 12.622], [12.307, 5.509, 1.528], [13.785, 0.361, 2.889], [11.422, 3.26, 12.851], [2.573, 12.812, 7.202], [7.552, 8.887, 8.623], [12.302, 6.263, 11.43], [2.2, 11.207, 0.89], [0.885, 5.997, 7.916], [2.863, 3.48, 2.193], [8.36, 5.872, 12.192], [10.861, 9.933, 4.152], [12.991, 10.658, 0.287], [7.817, 8.115, 4.645], [9.103, 9.433, 10.297], [5.635, 5.281, 4.155], [1.12, 9.361, 7.188], [11.739, 3.411, 6.348], [2.674, 10.682, 10.484], [6.355, 10.539, 4.511], [3.061, 8.434, 3.876], [8.089, 4.425, 8.189], [4.915, 7.269, 11.149], [13.444, 1.083, 8.443], [9.241, 0.449, 13.85], [7.137, 10.383, 13.187], [1.433, 4.423, 0.605], [0.626, 1.563, 13.59], [6.195, 10.989, 11.068], [5.899, 1.812, 8.077], [4.591, 2.152, 9.965], [9.506, 6.275, 7.981], [11.456, 8.767, 7.68], [13.582, 7.315, 4.487], [5.827, 7.28, 1.199], [11.045, 11.038, 13.216], [4.737, 1.659, 4.296], [9.318, 6.153, 4.447], [4.384, 5.2, 12.096], [14.219, 13.606, 13.922], [9.374, 3.031, 9.605], [2.899, 12.689, 11.648], [13.663, 7.551, 9.984], [4.46, 10.821, 0.261], [7.859, 14.19, 4.782], [5.807, 6.413, 6.237], [0.676, 14.25, 9.896], [0.439, 7.972, 0.333], [13.256, 3.103, 9.595], [5.896, 3.568, 11.369], [10.879, 0.304, 11.172], [9.499, 11.487, 0.655], [2.428, 13.206, 2.103], [11.096, 1.73, 0.314], [7.496, 13.13, 2.697], [12.737, 12.266, 7.085], [12.857, 3.561, 2.704], [1.059, 4.172, 9.421], [9.79, 13.229, 5.687], [13.091, 10.888, 10.67], [2.34, 5.404, 6.145], [4.811, 3.201, 0.899], [1.458, 7.5, 11.061], [4.672, 11.915, 7.784], [1.631, 9.437, 12.323], [9.906, 7.777, 0.835], [5.002, 10.019, 6.414], [7.479, 0.152, 8.798], [0.057, 11.103, 3.79], [11.518, 14.109, 2.944], [9.616, 12.681, 10.687], [2.347, 6.587, 0.371], [7.574, 0.697, 1.208], [10.976, 3.218, 4.094], [3.251, 1.752, 6.118], [4.282, 5.072, 7.428], [3.848, 12.511, 3.772], [11.737, 5.605, 7.047], [8.315, 3.933, 1.25], [6.502, 3.173, 4.659], [5.299, 13.072, 11.297], [9.394, 1.251, 8.066], [1.205, 2.58, 5.345], [14.218, 0.552, 5.206]]}}, "structure_relaxed_by_dft": {"cubic_cell_side_angstrom": 14.366, "positions_angstrom": {"In": [[11.135, 11.336, 8.843], [11.277, 7.496, 3.114], [13.094, 9.912, 5.679], [6.675, 7.778, 12.981], [10.181, 5.162, 14.287], [9.956, 7.067, 10.629], [11.908, 11.723, 2.273], [0.531, 8.718, 2.686], [9.156, 9.395, 6.523], [5.046, 9.348, 2.277], [2.391, 10.551, 5.087], [8.036, 6.13, 2.18], [0.469, 11.605, 8.7], [13.31, 13.316, 11.498]], "Se": [[8.896, 11.946, 7.123], [4.383, 1.001, 0.064], [2.765, 1.351, 12.736], [12.398, 5.529, 1.565], [14.096, 0.347, 2.883], [11.542, 3.357, 12.859], [3.156, 13.0, 7.413], [7.523, 8.989, 8.636], [12.265, 6.393, 11.575], [2.664, 11.944, 1.393], [0.845, 6.047, 7.908], [2.781, 3.491, 2.252], [8.354, 5.824, 12.271], [10.899, 10.077, 4.01], [12.906, 10.643, 0.062], [7.953, 8.218, 4.55], [9.122, 9.524, 10.305], [5.725, 5.28, 4.056], [1.118, 9.524, 7.132], [11.577, 3.337, 6.426], [2.65, 10.738, 10.391], [6.227, 10.535, 4.423], [2.997, 8.414, 3.628], [8.065, 4.458, 8.274], [4.868, 7.264, 11.172], [13.632, 1.064, 8.394], [9.534, 0.189, 14.066], [7.139, 10.374, 13.23], [1.427, 4.346, 0.548], [0.623, 1.339, 13.704], [6.243, 11.077, 11.112], [5.819, 1.795, 8.23], [4.493, 2.178, 10.102], [9.528, 6.297, 8.012], [11.488, 8.859, 7.616], [13.579, 7.417, 4.52], [5.786, 7.119, 1.078], [10.739, 10.676, 13.471], [4.592, 1.782, 4.619], [9.395, 6.204, 4.514], [4.351, 5.209, 12.214], [14.312, 13.442, 13.881], [9.315, 3.071, 9.715], [2.858, 12.697, 11.688], [13.668, 7.542, 10.038], [4.803, 11.286, 0.577], [8.244, 0.189, 4.765], [5.778, 6.602, 6.083], [0.837, 14.202, 9.764], [0.358, 7.969, 0.212], [13.55, 3.007, 9.688], [5.836, 3.552, 11.519], [11.085, 0.286, 11.247], [9.543, 11.705, 0.762], [3.056, 13.803, 2.725], [11.326, 1.748, 0.183], [7.468, 13.373, 2.843], [12.868, 12.367, 7.013], [12.838, 3.621, 2.842], [1.175, 4.216, 9.386], [10.06, 13.361, 5.585], [13.107, 10.862, 10.634], [2.294, 5.613, 6.083], [4.775, 3.087, 1.04], [1.391, 7.5, 11.107], [5.15, 11.864, 7.649], [1.646, 9.502, 12.262], [9.774, 7.738, 0.872], [4.986, 9.841, 6.347], [7.394, 0.161, 9.042], [0.135, 11.176, 3.615], [11.805, 14.267, 2.819], [9.804, 12.772, 10.755], [2.25, 6.549, 0.268], [7.658, 0.569, 1.121], [10.888, 3.298, 4.141], [3.054, 2.039, 6.411], [4.271, 5.324, 7.344], [3.743, 12.885, 4.832], [11.754, 5.469, 7.263], [8.506, 3.771, 1.335], [6.428, 3.21, 4.866], [5.267, 13.123, 11.35], [9.308, 1.242, 8.245], [1.077, 2.787, 5.406], [14.323, 0.688, 5.218]]}}, "run_times": ["melt and quench on a learned NEP in LAMMPS, and an anneal on PET-MAD-S 1.6, 6 runs (100 atoms): 695 to 1,257 s each on 4 vCPUs (AMD EPYC, Intel Xeon).", "r²SCAN+rVV10 relaxation in VASP, 6 runs (100 atoms): 1,038 to 2,284 s each on 16 vCPUs (AMD EPYC, Intel Xeon).", "r²SCAN response to a field in VASP, with no result, 3 runs: 122 to 146 s each on 16 vCPUs (AMD EPYC).", "r²SCAN+rVV10 elastic constants in VASP, 6 runs (100 atoms): 1,051 to 1,747 s each on 16 vCPUs (AMD EPYC, Intel Xeon).", "HSE06 levels in VASP, 4 runs (100 atoms): 247 to 397 s each on 16 vCPUs (AMD EPYC, Intel Xeon).", "r²SCAN optical spectrum in VASP, 4 runs (100 atoms): 399 to 923 s each on 16 vCPUs (AMD EPYC, Intel Xeon).", "r²SCAN response to a field in VASP (100 atoms): 3,296 s on 16 vCPUs (AMD EPYC).", "r²SCAN+rVV10 force constants in VASP (100 atoms): 701 s on 16 vCPUs (AMD EPYC)."]}